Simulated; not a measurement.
{"formula": "Nb5Mn3", "space_group": "P4/mmm", "property": "surface energy and work function", "of": {"face": "(0 0 1)", "terminations": ["Nb, with Mn at 1.50 Å, Nb at 3.03 Å and Mn at 4.56 Å beneath it as cut", "Nb, with Mn at 1.51 Å, Nb at 3.02 Å, Nb at 4.88 Å, Mn at 6.38 Å, Nb at 7.91 Å and Mn at 9.44 Å beneath it as cut"]}, "method": {"name": "r²SCAN on a slab", "program": "dft", "known_error": "In our r²SCAN tests, work functions were 0.2 eV too low on average and up to 0.7 (37 faces of 16 crystals), and five elements' mean surface energies within 21% of measurement; compounds' are untested."}, "notes": ["The surface stress is rough: in our test on one face of a metal, it went from 0.8 to 1.9 N/m with the mesh and the thickness.", "The cut breaks 41.9 Nb–Nb (2.87 Å) bonds per nm², for the two new faces together.", "The slab's two sides differ, so its energy and stress are their means, and any pair of numbers is in the order of the terminations.", "The slab is bare and stoichiometric. A learned potential (PET-OMat) chose its cut and starting positions, from which r²SCAN relaxed it, with its middle held. A reconstruction may have been missed, and no other thickness was tried."], "values": {"mean_surface_energy_J_per_m2": 2.77, "work_function_eV": [4.28, 4.24], "mean_tensile_surface_stress_averaged_over_directions_N_per_m": 6.0, "outer_atoms_move_out_from_slab_middle_A": [{"Nb": -0.08}, {"Nb": -0.06}]}, "structure": {"cell": {"a": 3.088, "c": 12.794}, "sites": [["Nb", "1a", 0, 0, 0], ["Nb", "2g", 0, 0, 0.2367], ["Nb", "2h", 0.5, 0.5, 0.3819], ["Mn", "1b", 0, 0, 0.5], ["Mn", "2h", 0.5, 0.5, 0.1194]], "relaxed_in": "r²SCAN", "starting_structure": "a calculated one from the Alexandria database", "slab": {"atoms": 8, "thickness_A": 12.8, "surface_cell": {"a": 3.09, "b": 3.09, "gamma": 90.0}}}, "ground_state": {"method": "r²SCAN", "program": "dft", "energy_above_hull_meV_per_atom": 87, "magnetic_order": "none"}, "run_times": {"this_property": ["The learned potential PET-OMat, first guess at the structure, which DFT may not use (8 atoms): 13 s on 4 vCPUs (AMD EPYC).", "The learned potential PET-OMat, screening and relaxations of candidate slabs, 3 runs (at most 112 atoms): from 26 s (1 face) to 2.8 min (15 faces) on 16 vCPUs, summing to 3.7 min.", "r²SCAN relaxation in a fixed cell, 3 runs (cell with vacuum): from 32 s (40 atoms, 27 k-points, 5 steps) to 1.8 min (32 atoms, 36 k-points, 5 steps) on 16 vCPUs (Intel Xeon), summing to 3.9 min.", "r²SCAN relaxation in a fixed cell (8 atoms, 144 k-points, cell with vacuum, 4 steps): 28 s on 4 vCPUs (Intel Xeon).", "r²SCAN single point, 3 runs (cell with vacuum): from 48 s (40 atoms, 65 k-points) to 92 s (32 atoms, 90 k-points) on 16 vCPUs (Intel Xeon), summing to 3.4 min.", "r²SCAN single point, 4 runs (8 atoms): from 37 s (324 k-points, cell with vacuum) to 97 s (1,950 k-points) on 4 vCPUs (Intel Xeon), summing to 3.9 min.", "Together these used 3.2 vCPU-hours.", "These runs were for 4 cuts of its faces together."]}}